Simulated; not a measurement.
{"formula": "YCuO3", "space_group": "Pbcm", "property": "core-level binding energy in X-ray photoemission", "of": {"line": "Y 3d5/2"}, "method": {"name": "HSE06 without the valence electrons' spin–orbit coupling, with a core electron taken out of one atom in a supercell of 80 atoms, and the valence electrons relaxed (ΔSCF)", "program": "dft", "known_error": "In our tests without moments, this calculation in HSE06 put 15 measured lines of elements past Ti too low by 0.4 to 2.8 eV, so only differences between one element's crystals should be set against measurements."}, "notes": ["The hole leaves the supercell charged. The DFT code adds 0.32 eV for its periodic images, with the electrons' permittivity of 4.9 to 8.3 that it gives in r²SCAN.", "Counted from the valence band's top, an energy tells as much of that top as of the atom's charge, and a spectrum that is counted from the Fermi level would lie higher.", "The energies are the calculation's own, with no measured line to set their scale. In the supercell, the DFT code's search for a lower state of the electrons was off. Satellites, vibrations and surfaces are left out.", "The remaining notes are on the crystal's structure and ground state.", "In our tests on oxides and fluorides of Cu or Ag that is beyond divalent, the gap in r²SCAN was typically 45 to 65% narrower than HSE06's, which may itself be too wide."], "caution": "The crystal's structure or ground state is in some doubt; see the notes after the results.", "values": {"binding_energy_from_the_valence_band_top_eV": 153.21, "counted_from": "the valence band's top"}, "structure": {"cell": {"a": 3.749, "b": 12.207, "c": 5.274}, "sites": [["Y", "4d", 0.2442, 0.0823, 0.25], ["Cu", "4d", 0.4153, 0.8266, 0.25], ["O", "4c", 0.3449, 0.25, 0], ["O", "8e", 0.2454, 0.5814, 0.5114]], "relaxed_in": "r²SCAN", "starting_structure": "a calculated one from the Alexandria database"}, "ground_state": {"method": "r²SCAN", "program": "dft", "energy_above_hull_meV_per_atom": 8, "magnetic_order": "none"}, "notes_on_the_results": {"notes": ["The same calculation in plain r²SCAN gives 155.25 eV. Part of that difference is the core's own, and alike in all of the element's crystals.", "The remaining notes are on the crystal's structure and ground state.", "Only estimates put some other structures of this formula higher, so one may still be lower. They rest partly on a stored DFT result in the DFT code's r²SCAN+rVV10, shifted by a fit to the scale of the DFT code's r²SCAN, and partly on structures that a learned potential relaxed, and DFT didn't."]}, "run_times": {"this_property": ["HSE06 single point (20 atoms, 32 k-points): 12 s on 16 vCPUs (AMD EPYC).", "r²SCAN DFPT permittivity and Born charges with their ground state (20 atoms, 80 k-points, further k-points of its own for the field's response): 21 s on 16 vCPUs (Intel Xeon).", "pydefect, image-charge correction: 2 s on 4 vCPUs (Intel Xeon).", "HSE06 ΔSCF core-level binding energy from a ground state and a spin-polarised core-hole run (80 atoms, 8 k-points): 53 min on 32 vCPUs (AMD EPYC).", "r²SCAN single point (20 atoms, 32 k-points): 8 s on 4 vCPUs (AMD EPYC).", "r²SCAN ΔSCF core-level binding energy from a ground state and a spin-polarised core-hole run (80 atoms, 8 k-points): 1.7 min on 16 vCPUs (AMD EPYC).", "Together these used 29 vCPU-hours."]}}